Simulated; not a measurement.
{"property": "core-level binding energies and their shifts (XPS)", "surface": "bare NiAl(110)", "species": "OH (hydroxyl radical), adsorbed whole. Its O is bonded to 2 Al and 1 Ni of the surface, in a hollow with no atom of the next layer beneath it.", "structure_from": "r²SCAN+rVV10 in our DFT code relaxed it, after a search with a learned potential. It's the lowest structure found in which the adsorbate stays whole, and its reactions, which may lead lower, weren't searched for. In that functional it lies at -3.73 eV from the clean slab and the free adsorbate.", "series": ["Core levels after adsorption of OHx on bare NiAl(110), changing the number of H", "Core levels after adsorption of the radicals CH3, NH2, OH and F on bare NiAl(110), changing the element", "Core levels after adsorption of OH on bare silicides and aluminides, changing the compound"], "slab": "The slab was cut from the bulk crystal, with 4 atomic layers. The lowest 2 are held at the bulk's places. Here its cell has 32 Ni, 32 Al, O and H in all, on 0.92 nm², which makes 1.08 of the added species per nm².", "definition": "A binding energy is the energy that takes one electron out of that atom's core shell, with the other electrons relaxed and the nuclei held, as in the main line of an X-ray photoelectron spectrum (XPS). It counts from the Fermi level. For a shift from a gas, the clean face's work function is added. A shift is this line less the other, so that a positive one is a higher binding energy. Its initial-state part is the change in the depth of the shell's Kohn–Sham level without a hole, and its final-state part is the rest, which is negative where the hole is better screened. Satellites, multiplets and vibrations are left out.", "method": "Plane-wave PAW DFT in VASP 6.6.1, in r²SCAN, RPBE and PBEsol, all on that one structure, with a cutoff of 450 eV, real-space projectors, Gaussian smearing of 0.15 eV, a Γ-centred 3×3 mesh, and the Coulomb kernel cut off across the vacuum. The PAW files are Ni, Al_GW, O and H. Each energy is the difference of two self-consistent total energies, with and without the hole (ΔSCF). The hole is spherical and has no spin, and the rest of the core is frozen. The runs have no spin. The electron goes to the Fermi level. Our own classical correction, for a charge and its mirror image with the calculated dipole, takes out the repulsion of the hole's periodic images. Charges are Bader's, from critic2, and count the hole's own. They're only a rough guide to a shift, since a hole makes its atom's basin swell, and the border between two atoms of one element moves easily. So a species' gain of Bader electrons overstates what the hole draws from the slab, most of all where its atom is bonded to the surface. A bond here is a distance within about 0.4 Å of the sum of two covalent radii.", "scale": "The calculation gives only differences, so each functional is made to match one measured line of each element, which no shift depends on: O 1s at 539.9 eV in H2O gas (as given by Ozaki et al., 2016); Ni 2p3/2 at 852.8 eV from the Fermi level in NiAl (as given by Hsu et al., 1988); Al 2p3/2 at 72.7 eV from the Fermi level in aluminium (as given by Preobrajenski et al., 2021).", "known_errors": "Our lab check was on faces of metals, clean and with atoms or small molecules. r²SCAN missed 19 measured shifts of the substrate's own top atoms by 0.07 eV on average, or 20% of their mean size (RPBE by 0.06 eV and PBEsol by 0.06 eV), and by 0.1 at most, and had the right sign in 15 of the 15 of 0.2 eV or more. It missed 34 binding energies by 0.20 eV on average, or 0.05% (RPBE by 0.26 eV and PBEsol by 0.27 eV), and by 0.7 at most. In a change of those from one species or surface to another it missed by 0.29 eV, or 23% of the changes' mean size. That met our own marks. It had no case like this one, with such a species on this sort of substrate, so these values' errors may be larger. The scale of Al is set in a metallic crystal, and carries over to other materials less well. On such scales r²SCAN's binding energies of gases were off from measurements by -0.1 to +0.1 eV for Sn, -1.2 to -0.3 eV for Ti, -1.1 to -0.3 eV for Cr, +0.3 to +0.4 eV for Fe and +0.2 to +0.9 eV for Co (at most 0.3%), and no other element was tested. A distance between such a line and another element's has that error too, and shifts between like compounds should be surer. On the molecules by which we chose the PAW files, r²SCAN's shifts differed on average from those of all-electron PySCF, whose whole core relaxes, by 0.03 eV for O (2%; 8 molecules; 0.05 eV in the final-state part alone), 0.08 eV for Ni (8%; 3 molecules; 0.23 eV in the final-state part alone) and 0.15 eV for Al (6%; 6 molecules; 0.09 eV in the final-state part alone). In tests on Al, Cu or Ru, a line moved by 0.02 eV on average and 0.07 at most with the holes twice as far apart, at the same coverage (6 holes, in PBEsol); by 0.01 eV on average and 0.02 at most with a finer k-mesh (6 holes, in PBEsol); by 0.04 eV on average and 0.14 at most with a cutoff of 600 eV and exact projectors (6 holes, in r²SCAN). At the top of a tall species the holes' distance moved one by 0.11 eV. No thicker slab of a metal was tested. No shift of a surface species from a free molecule was checked against measurements, and such a one also has the error of the face's vacuum level. The lines are for this coverage, and include the field of the species in the other cells. In three PBEsol tests outside metals, a quarter of the coverage moved a line by 0.14 to 0.37 eV, or 14 to 27% of the species' change to the vacuum level. A line also depends on its structure: bonds 0.02 Å shorter moved one molecule's Hf 4f by 0.22 eV.", "substrate": {"about": "Its own lines are of a hole in a supercell of 128 atoms of the bulk crystal, at the slab's calculated lattice. The scales' crystals have lattices of their own, so even a pure metal's line can differ a little from the one that sets its scale.", "binding_energy_eV": {"Ni 2p3/2": {"r²SCAN": 852.87, "RPBE": 852.87, "PBEsol": 852.87}, "Al 2p3/2": {"r²SCAN": 72.42, "RPBE": 72.48, "PBEsol": 72.46}}, "clean_face's_work_function_eV": {"r²SCAN": 4.83, "RPBE": 4.62, "PBEsol": 4.81}, "work_function_with_the_species_in_r²SCAN_eV": 4.26}, "lines": [{"line": "O 1s", "atom": "O1", "which_is": "O in OH, bonded to H, and to 2 Al and Ni of the surface", "atoms_like_it_with_itself": 1, "bond_lengths_ang": {"H": [0.97], "surface Al": [1.94, 1.94], "surface Ni": [2.19]}, "height_over_the_clean_face's_outermost_heavy_atom_ang": 1.2, "binding_energy_eV": {"r²SCAN": 532.35, "RPBE": 532.28, "PBEsol": 532.39}, "shifts": [{"from": "free H2O's O bonded to 2 H", "eV": {"r²SCAN": -2.72, "RPBE": -3.01, "PBEsol": -2.7}, "initial-state_part_in_r²SCAN_eV": 2.07, "final-state_part_in_r²SCAN_eV": -4.79}], "in_r²SCAN": {"bader_charge_without_and_with_the_hole_e": [-1.54, null], "species'_gain_of_bader_electrons_with_the_hole": 0.36, "correction_for_the_hole's_images_already_included_eV": 0.0}}, {"line": "Ni 2p3/2", "atom": "Ni2", "which_is": "surface Ni bonded to 6 Al and 4 Ni, and to O of the species", "atoms_like_it_with_itself": 1, "bond_lengths_ang": {"Al": [2.38, 2.38, 2.43, 2.44, 2.59, 2.6], "Ni": [2.7, 2.83, 2.89, 2.89], "species O": [2.19]}, "height_over_the_clean_face's_outermost_heavy_atom_ang": -0.2, "binding_energy_eV": {"r²SCAN": 852.27, "RPBE": 852.28, "PBEsol": 852.29}, "shifts": [{"from": "the substrate's own line", "eV": {"r²SCAN": -0.6, "RPBE": -0.59, "PBEsol": -0.58}, "initial-state_part_in_r²SCAN_eV": -0.37, "final-state_part_in_r²SCAN_eV": -0.23}], "in_r²SCAN": {"bader_charge_without_and_with_the_hole_e": [-1.35, -0.64], "correction_for_the_hole's_images_already_included_eV": 0.0}}, {"line": "Al 2p3/2", "atom": "Al3", "which_is": "surface Al bonded to 6 Ni and 4 Al, and to O of the species", "atoms_like_it_with_itself": 2, "bond_lengths_ang": {"Ni": [2.45, 2.5, 2.54, 2.55, 2.58, 2.6], "Al": [2.83, 2.9, 2.95, 2.95], "species O": [1.94]}, "height_over_the_clean_face's_outermost_heavy_atom_ang": 0.0, "binding_energy_eV": {"r²SCAN": 72.91, "RPBE": 72.94, "PBEsol": 72.92}, "shifts": [{"from": "the substrate's own line", "eV": {"r²SCAN": 0.49, "RPBE": 0.46, "PBEsol": 0.47}, "initial-state_part_in_r²SCAN_eV": 0.62, "final-state_part_in_r²SCAN_eV": -0.13}], "in_r²SCAN": {"bader_charge_without_and_with_the_hole_e": [1.75, 0.4], "correction_for_the_hole's_images_already_included_eV": 0.0}}], "agreement_of_the_functionals": {"shifts_whose_sign_they_agree_on": 3, "shifts_whose_sign_they_disagree_on": 0, "their_mean_span": "0.12 eV, or 9% of the shifts' mean size"}, "clean_face's_top_atoms'_binding_energies_in_r²SCAN_eV": ["Al bonded to 6 Ni and 4 Al, 0.0 Å deep: 72.25", "Ni bonded to 6 Al and 4 Ni, 0.2 Å deep: 852.50", "Al bonded to 8 Ni and 6 Al, 2.1 Å deep: 72.27", "Ni bonded to 8 Al and 6 Ni, 2.1 Å deep: 852.83"], "structure": {"about": "In Å, with z along the outward normal. The atoms with lines are numbered, and the rest of the species and the slab's nearest atoms follow.", "cell_ang": [[11.43, 0.0, 0.0], [-5.715, 8.082, 0.0], [0.0, 0.0, 19.0]], "atoms": ["O1 0.00 0.00 0.00", "Ni2 0.00 1.66 -1.43", "Al3 -1.45 -0.48 -1.20", "H 0.00 0.27 0.93", "Al 1.46 -0.47 -1.19", "Al 1.43 1.55 -3.34", "Al -1.42 1.55 -3.34", "Al 1.46 3.60 -1.25", "Al -1.45 3.61 -1.24", "Ni -2.84 -2.48 -1.44", "Ni -2.88 1.56 -1.46", "Ni 0.01 -2.54 -1.50", "Ni 0.01 -0.47 -3.29", "Ni -2.86 -0.46 -3.36", "Ni 0.00 3.57 -3.34", "Al -4.27 -0.46 -1.22", "Ni 2.89 1.56 -1.45", "Al -1.43 -2.49 -3.35"]}, "run_times": ["the ground state of a slab in VASP, in PBEsol and then RPBE and then r²SCAN (66 atoms): 748 s on 16 vCPUs (Intel Xeon).", "a core hole of a slab in VASP, in PBEsol and then RPBE and then r²SCAN, 3 runs (66 atoms): 570 to 1,477 s each on 16 vCPUs (AMD EPYC, Intel Xeon)."]}